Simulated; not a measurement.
{"formula": "SrNi2S3", "space_group": "P4_12_12", "property": "spin–orbit splittings at the band edges", "method": {"name": "r²SCAN with spin–orbit coupling", "program": "dft", "known_error": "In our tests on 11 semiconductors with no atom heavier than tellurium, r²SCAN's split-off energies were typically 5% under the measured ones (in Carrier and Wei, arXiv:cond-mat/0403409), while its gaps are usually too narrow, and its spin splittings have had only one test against measurement (Sakano et al., arXiv:1205.3005)."}, "notes": ["The bands, and so the gap, were made self-consistent with spin–orbit coupling, with no atom moved.", "Coordinates of k are in the reciprocal axes of the conventional cell."], "structure": {"cell": {"a": 6.4, "c": 11.767}, "sites": [["Sr", "4a", 0.2028, 0.2028, 0], ["Ni", "8b", 0.0021, 0.2502, 0.3754], ["S", "4a", 0.7475, 0.7475, 0], ["S", "8b", 0.1927, 0.2516, 0.7476]], "relaxed_in": "r²SCAN", "starting_structure": "a guess, made by putting other elements into a known structure and scaling its cell"}, "values": {"r²SCAN_gap_without_the_coupling_eV": 0.64, "r²SCAN_gap_with_the_coupling_eV": 0.64, "valence_top_at": "Γ", "conduction_bottom_at": "near k = (0.31, 0.31, 0)", "valence_spin_splitting_meV": 0, "valence_spin_splitting_coefficient_α_eV_Å": "under 0.05", "conduction_spin_splitting_meV": 1}, "ground_state": {"method": "r²SCAN", "program": "dft", "energy_above_hull_meV_per_atom": 83, "magnetic_order": "none"}, "notes_on_the_results": {"notes": ["Without the coupling, neither edge is a threefold level that lies clear of the other bands, so no split-off energy is given.", "Spins at the valence edge: the band's two branches lie within 1 meV of each other. Near Γ they have no splitting that is linear in k, or one with a coefficient under 0.05 eV Å. The fit gives about 0.030, which is too small to be resolved here.", "Spins at the conduction edge: the band's two branches lie within 1 meV of each other. The edge is a valley away from the k-points at which time reversal makes them meet, so it has no linear coefficient.", "The remaining notes are on the crystal's structure and ground state.", "At its size, the gap in r²SCAN is typically 20 to 40% too narrow, by our tests, and can be under half the real one."]}, "run_times": {"this_property": ["r²SCAN+SOC single point with band energies (24 atoms, 36 k-points, with a search for the band edges over many further k-points): 2.3 min on 16 vCPUs (AMD EPYC)."]}}